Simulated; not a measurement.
{"formula": "GeSe", "space_group": "Pmmn", "property": "refractive index and optical absorption", "method": {"name": "r²SCAN by independent particles, moved to HSE06's gap, without excitons, local fields, phonons or spin–orbit coupling", "program": "dft", "known_error": "In our tests on 54 crystals with direct gaps over 1.2 eV, it missed the refractive index measured below the gap by 3% on average, while Abbe numbers were about a quarter too high, and absorption near the edge was often only half the measured."}, "notes": ["Local fields would lower the index and the absorption most for light polarised perpendicular to its layers. In our tests on four layered semiconductors, that index less the one within the layers was 0.2 to 0.6 too high, so a large birefringence may be half the real one, and a small one many times too small or of the wrong sign.", "Coordinates of k are in the reciprocal axes of the conventional cell."], "caution": "The crystal's structure or ground state is in some doubt; see the notes after the results.", "structure": {"origin_choice": 2, "cell": {"a": 3.895, "b": 5.701, "c": 4.275}, "sites": [["Ge", "2a", 0.25, 0.25, 0.1815], ["Se", "2b", 0.25, 0.75, 0.2195]], "relaxed_in": "r²SCAN", "starting_structure": "a calculated one from the Alexandria database"}, "values": {"refractive_index_at_long_wavelengths": 4.9, "electronic_permittivity": 24.0, "refractive_index_at_589_nm": 5.98, "refractive_index_at_589_nm_by_polarisation": {"along a": 6.16, "along b": 7.02, "along c": 4.82}, "birefringence_at_long_wavelengths": 1.749, "birefringence_at_589_nm": 2.208, "abbe_number": null, "onset_of_direct_absorption_at_1_per_μm_eV": 0.63, "onset_above_band_gap_eV": 0.2, "onset_of_direct_absorption_at_10_per_μm_eV": 1.28, "direct_absorption_at_589_nm_per_μm": 69, "efficiency_of_an_ideal_solar_cell_0.5_μm_thick_by_direct_absorption_percent": 10.3}, "measured": ["Measured on GeSe (Pnma): refractive index 4.25 (at 589 nm)."], "ground_state": {"method": "r²SCAN", "program": "dft", "energy_above_hull_meV_per_atom": 85, "magnetic_order": "none"}, "notes_on_the_results": {"notes": ["Every transition is moved up by 0.19 eV, which makes the least direct gap 0.46 eV, as in HSE06. The band gap in HSE06 is 0.43 eV, and without phonons nothing is absorbed between the two.", "The transition across r²SCAN's least direct gap, at a point near k = (0, 0.43, 0.5), is weak: its Kane energy 2|p|²/m is 0.99 eV, as a mean over polarisations (0.00 along a, 3.0 along b and 0.00 along c). The first transition at that point whose mean Kane energy is 1 eV or more lies 0.18 eV higher.", "Some polarisation reaches 1 per μm at 0.49 eV, and at 0.86 eV all of them do, a spread of 0.37 eV. By axis, it is first reached at 0.86 eV along a, 0.49 eV along b and 0.66 eV along c.", "Up to 7 eV, the mean ε₂, smoothed by 0.1 eV, has a peak of 40 at 2.2 eV.", "Light of 589 nm lies above the direct gap, so the index there is the real part of a complex one, which we haven't tested and which can change fast with the wavelength. The mean index doesn't rise from 656 nm to 486, where it is 5.93 and 3.74, so it has no Abbe number.", "Sunlight (AM1.5G) offers 66.8 mA/cm² above the band gap of 0.43 eV, of which a film 500 nm thick on a mirror, with no reflection at its front, absorbs 62.5. With only the radiative loss of a perfect absorber with that gap, a film's efficiency would be 10.3%.", "The onsets share the error of HSE06's gap. In our tests on 27 semiconductors to which it gave under 1 eV, HSE06 missed the measured gap by 0.2 eV on average.", "The remaining notes are on the crystal's structure and ground state.", "Another structure of this formula, one from Alexandria in space group R-3m, lies 82 meV per atom below the crystal.", "Another structure of this formula, a measured one (COD 1528768) in space group Pnma, lies 49 meV per atom below the crystal.", "In r²SCAN, a gap as narrow as this crystal's is often half the real one, or less."]}, "run_times": {"this_property": ["HSE06 single point with band energies, 3 runs (4 atoms, 245 k-points): from 16 s (bands at 7 k-points) to 20 s (bands at 11 k-points) on 16 vCPUs (AMD EPYC), summing to 52 s.", "r²SCAN single point with independent-particle optics (4 atoms, 336 k-points, 168-point k-mesh for the optics, 49 bands, k·p interpolation between the k-points): 27 s on 4 vCPUs (AMD EPYC).", "r²SCAN single point with independent-particle optics (4 atoms, 336 k-points, 1 k-point for the optics, 6 empty bands): 9 s on 4 vCPUs (AMD EPYC).", "Together these used 16 vCPU-minutes."]}}